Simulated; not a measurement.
{"formula": "SmBO3", "space_group": "P-1", "property": "point defect", "of": {"defect": "N on O's site", "site": ["O", "2i", 0.3781, 0.8343, 0.7971]}, "method": {"name": "r²SCAN supercell at one k-point, searched from several starting structures in PBEsol, relaxed in VASP, given its energies by single points in our DFT code, corrected for its size, and set against HSE06's band edges", "program": "VASP 6.6.1 for the supercells' structures, with our DFT code for their energies, our DFT code for the band edges and the permittivity, and pydefect 0.10.1 for the correction", "known_error": "Twenty-four acceptors' levels were 0.26 eV from measured ones on average, and mostly too deep; formation energies were 0.5 eV off for Schottky and Frenkel pairs, nearly all in halides, and a like calculation of neutral oxygen vacancies was 0.8 eV off. All those tests but the oxygen vacancies' had VASP's energies for the supercells, and not our DFT code's. The cells weren't relaxed again in our DFT code, which would usually change the energies only slightly. A capture's relaxation and emission peak are more sensitive to that."}, "notes": ["Aligned by the mean electrostatic potential, HSE06's valence-band top lies 0.81 eV below r²SCAN's, and its conduction-band bottom 0.34 eV above r²SCAN's, whose gap is 5.82 eV with the supercell's settings. The 4f electrons of Sm are held in the core, so any band edge, level or trapping that they would bring is left out. Unless it is said below, a deep level stays put while those edges move, so its depth changes by that edge's shift.", "The remaining notes are on the crystal's structure and ground state.", "A measured crystal that otherwise matches it is reported with a distortion to a lower symmetry, which the calculated one lacks.", "A real form can lie above another if it is made at high pressure or temperature. DFT can also misrank two forms, as r²SCAN puts rutile above anatase, and hcp Co above bcc.", "Sm is calculated as trivalent, with its 4f electrons held in the core, so their moment and levels are left out. Its PAW file is pslibrary's, regenerated with an added f projector that was set by agreement with VASP.", "Sm's empty 4f level may really lie below the conduction band, and narrow the gap.", "The gap in r²SCAN is usually too narrow, unless a real 4f level lies inside it."], "caution": "Some of these results are doubtful; see the notes after them.", "values": {"host_band_gap_eV": 6.97, "stable_charges": [1, 0, -1], "transition_levels": [{"charges": "+1/0", "above_valence_band_eV": null, "below_conduction_band_eV": null}, {"charges": "0/-1", "above_valence_band_eV": 2.4, "below_conduction_band_eV": 4.56}], "formation_energy_with_fermi_level_at_valence_band_top_eV": {"+1": null, "0": 2.61, "-1": 5.01}, "formation_energy_with_fermi_level_in_mid_gap_eV": 1.53, "growth_for_these_energies": {"favours_the_defect": "most", "chemical_potentials_from_elements_at_0_K_eV": {"N": -1.03, "O": -3.72}, "in_equilibrium_with": ["N₂ gas at 1000 K and 1 bar", "solid Sm₂O₃ from the Materials Project", "solid BN from the Materials Project"]}, "unpaired_electrons": {"+1": null, "0": 1, "-1": 0}, "capture_of_a_carrier": {"charge_before": 0, "captures": "electron", "zero_phonon_line_eV": 4.56, "relaxation_energy_eV": 1.27, "mean_phonon_energy_meV": 73, "huang_rhys_factor": 17.3, "classical_barrier_to_nonradiative_capture_eV": 2.13, "emission_peak_if_radiative_eV": 3.29, "emission_width_at_300_K_eV": 0.76}}, "structure": {"cell": {"a": 6.234, "b": 6.487, "c": 6.492, "alpha": 93.09, "beta": 107.91, "gamma": 107.44}, "sites": [["Sm", "2i", 0.0589, 0.3455, 0.271], ["Sm", "2i", 0.4377, 0.2178, 0.8133], ["B", "2i", 0.0228, 0.7861, 0.2405], ["B", "2i", 0.4905, 0.2712, 0.2763], ["O", "2i", 0.0304, 0.0261, 0.7706], ["O", "2i", 0.0891, 0.3636, 0.6464], ["O", "2i", 0.1499, 0.717, 0.1281], ["O", "2i", 0.3752, 0.3845, 0.1279], ["O", "2i", 0.3781, 0.8343, 0.7971], ["O", "2i", 0.4541, 0.2661, 0.4708]], "relaxed_in": "r²SCAN", "starting_structure": "a measured one from the Crystallography Open Database"}, "ground_state": {"method": "r²SCAN", "program": "our DFT code", "energy_above_hull_meV_per_atom": 10, "magnetic_order_without_4f_moments": "none"}, "notes_on_the_results": {"notes": ["Charges from +1 to −1 were calculated, in a supercell of 100 atoms whose images lie 10.3 Å apart. There, at one mean-value k-point, away from Γ, VASP relaxed 13 defect structures with PBEsol, and then, with r²SCAN, the best at each charge that the defect held. A relaxation stops, often at its first step in the second functional, once it is predicted to gain under 4 meV more in the first or 8 meV in the second, and that gain is counted. One that runs out of steps may have up to 50 meV left. The size correction (after Kumagai and Oba) uses a static permittivity of 9.7 to 14.3 by axis. Of three sites it is on the one that is lowest at a charge of −1, by 0.14 and 0.48 eV in PBEsol. Its other charges were started only there, and on another site its levels may differ. Of the six sites that O has, only three were calculated.", "The formation energies and levels are from single points in our DFT code with r²SCAN, at the same k-point, on the structures that VASP relaxed: the perfect cell's and the defect's at charges of +1, 0 and −1. The elements' energies are our DFT code's too, as the chemical potentials are. The structures, the spins, the orbitals that decide which states count and the relaxation that follows a capture are VASP's. So are r²SCAN's own gap and band edges above, and the energy by which the perfect crystal traps a carrier, which therefore compares only roughly with the energies here. Our DFT code holds the 4f electrons of Sm in the core too, with an f projector that was set by agreement with VASP.", "At a charge of −1, it has 1 B at 1.41 Å, where O had 1 B at 1.38 Å. At a charge of 0, with one unpaired electron and 72% of the atoms' spin on one N, it has 1 B at 1.42 Å, where O had 1 B at 1.38 Å. At a charge of +1, with two unpaired electrons and 68% of the atoms' spin on one N, it has 1 B at 1.46 Å, where O had 1 B at 1.38 Å, and lies 0.3 Å off the site.", "At a charge of 0 the defect can capture an electron from the conduction-band bottom, which frees 4.56 eV. The atoms then move, by 3.3 amu^½ Å in mass-weighted distance, and give 1.27 eV to phonons, so the emission peaks at 3.29 eV. Of that relaxation, 0.38 eV is the correction for the cell's size, mostly for the ions' polarisation beyond it. The motion and its forces are only those within the cell. By the forces that set off that motion, the phonons' mean energy is 73 meV, and so the Huang–Rhys factor is 17. That makes the band 0.72 eV wide at half its height in the cold, and 0.76 eV at 300 K. The two states' parabolas cross 2.1 eV up, which is the classical barrier to capture without light. Any error in HSE06's gap passes into these energies. Stiff modes rule the phonons' mean energy, so the Huang–Rhys factor is a lower bound. The electron is taken from its band's edge, though by this method it first traps itself in this crystal, by 0.92 eV, which would lower the zero-phonon line by as much. In our tests in GaN, this method's emission peaks were 0.15 to 0.9 eV too low.", "N₂ and O₂ are taken as no richer than at 1000 K and 1 bar, and all else is at 0 K. With the Fermi level less than 1.95 eV below the conduction-band bottom its energy is below zero, so it would form until it had pushed the Fermi level back.", "By this method, the last hole at a charge of +1 is bound hardly more deeply, if at all, than one that traps itself in the perfect crystal, which gains 1.06 eV with its self-interaction avoided. So it may belong or pass to the host, and that charge may not be stable. Each charge's spin was chosen at a k-point that splits degenerate levels, and in PBEsol unless another came close there, so a higher one may be the true one. Only the nearest neighbours are listed, so longer bonds may be left out. HSE06 often makes so wide a gap too narrow, by a few tenths of an eV or, in the widest, by over 2 eV, so levels may lie further from one edge or both than is given, and one just inside the true gap may be missed. The edges' error also passes into the formation energies of charged states, and of those with a shallow or localised carrier.", "With two or more holes, this defect may have a lower structure than the search found, since the atoms around it can then bond or move in more ways than were tried. So the values that this is likeliest to change aren't given, and the others are for the structures that were found.", "The remaining notes are on the crystal's structure and ground state.", "The crystal's relaxation began in space group P1 with 20 atoms in the primitive cell, and ended within 0.03 Å of the higher symmetry of space group P-1.", "The crystal lies 10 meV per atom above another structure of this formula, one built by analogy with a form of GdBO₃, in space group C2/c."]}, "run_times": {"this_property": ["Our DFT code, r²SCAN single point (20 atoms, 48 k-points): 20 s on 4 vCPUs (Intel Xeon).", "Our DFT code, HSE06 single point with band energies (20 atoms, 3×3×3 k-mesh, bands at 4 k-points): 2.5 min on 16 vCPUs (Intel Xeon).", "Our DFT code, r²SCAN single point with band energies (20 atoms, 100 k-points, bands at 4 k-points): 6 s on 16 vCPUs (AMD EPYC).", "Our DFT code, r²SCAN DFPT Γ-point phonons, permittivity and Born charges with their ground state (20 atoms, 48 k-points): 15 min on 16 vCPUs (AMD EPYC).", "pydefect, finite-size charge corrections, 14 runs: 2 to 4 s each on 4 vCPUs, summing to 37 s.", "Our DFT code, r²SCAN single point, 4 runs (100 atoms, 1 k-point): from 14 s to 40 s (charged cell) on 16 vCPUs (Intel Xeon), summing to 96 s.", "Its runs, timed or not, include those on the perfect crystal, and any on an element, but not those behind its hull of competing phases."]}}